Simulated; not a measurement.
{"formula": "NbNiTe5", "space_group": "Cmcm", "property": "surface energy and work function", "of": {"face": "(0 2 1)", "terminations": ["Te, with Te at 0.26 Å, Ni at 0.82 Å and Te at 1.64 Å beneath it as cut", "Te, with NbTe at 1.92 Å beneath it as cut"]}, "method": {"name": "r²SCAN+rVV10 on a slab", "program": "dft", "known_error": "In our r²SCAN tests, work functions were 0.2 eV too low on average and up to 0.7 (37 faces of 16 crystals), and five elements' mean surface energies within 21% of measurement; compounds' are untested."}, "notes": ["The slab has no spin, so any moment that Ni would take up at the face is left out.", "The surface stress is rough: in our test on one face of a metal, it went from 0.8 to 1.9 N/m with the mesh and the thickness.", "Layers, chains or molecules can stay where the learned potential left them, with forces under the limit, so the outer atoms' moves are unsure.", "The cut isn't flat, but goes round some atoms.", "The slab's two sides differ, so its energy and stress are their means, and any pair of numbers is in the order of the terminations.", "The slab is bare and stoichiometric. A learned potential (PET-OMat) chose its cut and starting positions, from which r²SCAN+rVV10 relaxed it, with its middle held. A reconstruction may have been missed, and no other thickness was tried.", "The values leave out spin–orbit coupling."], "structure": {"cell": {"a": 3.683, "b": 13.386, "c": 15.109}, "sites": [["Ni", "4a", 0, 0, 0], ["Nb", "4c", 0, 0.4891, 0.25], ["Te", "4c", 0, 0.8293, 0.25], ["Te", "8f", 0, 0.1006, 0.1441], ["Te", "8f", 0, 0.3957, 0.0743]], "relaxed_in": "r²SCAN+rVV10", "starting_structure": "a calculated one from the Materials Project", "slab": {"atoms": 28, "thickness_A": 12.2, "surface_cell": {"a": 3.68, "b": 16.63, "gamma": 83.6}}}, "values": {"mean_surface_energy_J_per_m2": 0.41, "work_function_eV": [5.07, 5.04], "mean_tensile_surface_stress_averaged_over_directions_N_per_m": 0.3, "outer_atoms_move_out_from_slab_middle_A": [{"Te": -0.16}, {"Te": -0.09}]}, "ground_state": {"method": "r²SCAN+rVV10", "program": "dft", "energy_above_hull_meV_per_atom": 0, "magnetic_order": "none"}, "notes_on_the_results": {"notes": ["The cut breaks 1.6 Nb–Te (2.93 Å) and 1.6 Ni–Te (2.56 Å) bonds per nm², besides 3.3 Te–Te (3.35 Å) contacts, for the two new faces together.", "Another cut of this face gives 0.43 J/m², as the mean of its two sides."]}, "run_times": {"this_property": ["The learned potential PET-OMat, first guess at the structure, which DFT may not use (14 atoms): 12 s on 4 vCPUs (AMD EPYC).", "The learned potential PET-OMat, screening and relaxations of candidate slabs, 3 runs (at most 112 atoms): from 2.4 min (1 face) to 9.2 min (14 faces) on 16 vCPUs (AMD EPYC), summing to 16 min.", "r²SCAN+rVV10 relaxation in a fixed cell, 4 runs (cell with vacuum): from 30 s (28 atoms, 30 k-points, 4 steps) to 5.1 min (56 atoms, 20 k-points, 8 steps) on 16 vCPUs (AMD EPYC), summing to 10 min.", "r²SCAN+rVV10 single point, 4 runs (cell with vacuum): from 36 s (28 atoms, 60 k-points) to 3.1 min (56 atoms, 30 k-points) on 16 vCPUs (AMD EPYC), summing to 7.5 min.", "r²SCAN+rVV10 single point, 3 runs (14 atoms): from 2.0 min (600 k-points) to 6.8 min (660 k-points) on 4 vCPUs, summing to 12 min.", "r²SCAN+rVV10 single point (56 atoms, 30 k-points, cell with vacuum): 3.4 min on 16 vCPUs (Intel Xeon).", "r²SCAN+rVV10 relaxation in a fixed cell (56 atoms, 20 k-points, cell with vacuum, 8 steps): 8.6 min on 16 vCPUs (Intel Xeon).", "Together these used 13 vCPU-hours.", "These runs were for 5 cuts of its faces together."]}}